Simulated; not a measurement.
{"formula": "Ag8SiS6", "space_group": "Pna2_1", "property": "relaxed structure and ground state", "method": {"name": "BLYP", "program": "dft", "in_general": "The crystal is relaxed with density functional theory in a plane-wave PAW code, using BLYP, a GGA functional, with spin. DFT starts from a learned potential's guess (PET-MAD or PET-OMat) where that lies near the starting structure, and from the starting structure too where the guess goes far. A few collinear magnetic orders are tried wherever a moment survives, and the relaxation keeps the starting symmetry unless such an order lowers it. All this is at 0 K, for perfectly ordered crystals, without zero-point energy, spin–orbit coupling, a Hubbard U or long-range dispersion forces."}, "values": {"volume_Å3_per_atom": 22.67, "density_g_per_cm3": 5.29, "formation_energy_eV_per_atom": -0.233, "band_gap_eV": 0.67, "least_direct_gap_eV": 0.67, "magnetic_order": "none"}, "structure": {"cell": {"a": 15.586, "b": 7.868, "c": 11.092}, "sites": [["Ag", "4a", 0.0125, 0.018, 0], ["Ag", "4a", 0.0613, 0.2386, 0.2108], ["Ag", "4a", 0.063, 0.5457, 0.9249], ["Ag", "4a", 0.0989, 0.6485, 0.5641], ["Ag", "4a", 0.1267, 0.2821, 0.7539], ["Ag", "4a", 0.2344, 0.9816, 0.9742], ["Ag", "4a", 0.2466, 0.8796, 0.6185], ["Ag", "4a", 0.2379, 0.6098, 0.8166], ["Si", "4a", 0.1206, 0.7475, 0.2362], ["S", "4a", 0.01, 0.7372, 0.1182], ["S", "4a", 0.1145, 0.7871, 0.7624], ["S", "4a", 0.1148, 0.5251, 0.3554], ["S", "4a", 0.1307, 0.2457, -0.0103], ["S", "4a", 0.1193, 0.9776, 0.3459], ["S", "4a", 0.2362, 0.7271, 0.1277]], "relaxed_in": "BLYP", "starting_structure": "a measured one from the Crystallography Open Database", "before_relaxation": {"space_group": "Pna2_1", "cell": {"a": 15.024, "b": 7.428, "c": 10.533}, "sites": [["Ag", "4a", 0.0158, 0.0078, 0], ["Ag", "4a", 0.0637, 0.2269, 0.2363], ["Ag", "4a", 0.0714, 0.5629, 0.9174], ["Ag", "4a", 0.0784, 0.5937, 0.5898], ["Ag", "4a", 0.1269, 0.2193, 0.7771], ["Ag", "4a", 0.2237, 0.9933, 0.9751], ["Ag", "4a", 0.2279, 0.8862, 0.5801], ["Ag", "4a", 0.2399, 0.6138, 0.7905], ["Si", "4a", 0.1235, 0.7294, 0.2498], ["S", "4a", 0.01, 0.7291, 0.1302], ["S", "4a", 0.114, 0.811, 0.7609], ["S", "4a", 0.1222, 0.4943, 0.3654], ["S", "4a", 0.1227, 0.2663, 0.0009], ["S", "4a", 0.1277, 0.9569, 0.3667], ["S", "4a", 0.2358, 0.7335, 0.1281]]}}, "measured": ["The calculation began from the structure of COD 7209375 (Zeitschrift für Naturforschung B 32, 373, 1977)."], "notes_on_the_results": {"notes": ["Relaxed Ag₈SiS₆: space group Pna2_1, 60 atoms in the primitive cell, 22.67 Å³ per atom, 5.29 g/cm³", "Neighbours: Ag1 and Ag5 have 3 S at 2.57 to 2.67 Å and 2 Ag at 2.98 to 3.23 Å [AgS₃, with angles of 109 to 129°]. Ag2 and Ag3 have 4 S at 2.68 to 2.93 Å and 3 Ag at 2.98 to 3.35 Å [AgS₄, with angles of 91 to 132°]. Ag4 has 2 S at 2.47 and 2.52 Å (168° apart) and 5 Ag at 3.00 to 3.33 Å. Ag6 has 4 S (3 at 2.63 to 2.72 and 1 at 3.37 Å) and 4 Ag at 3.08 to 3.53 Å. Ag7 has 3 S (1 at 2.61, 1 at 2.71 and 1 at 2.75 Å) and 3 Ag (1 at 3.00, 1 at 3.06 and 1 at 3.35 Å). Ag8 has 2 S at 2.45 and 2.48 Å (167° apart) and 6 Ag at 3.02 to 3.55 Å. Si has 4 S (2 at 2.17, 1 at 2.18 and 1 at 2.20 Å) [SiS₄ tetrahedron]. S1, S5 and S6 have 1 Si at 2.17 to 2.18 Å and 3 Ag at 2.48 to 2.75 Å. S2 has 6 Ag (5 at 2.45 to 2.81 and 1 at 3.37 Å). S3 has 1 Si at 2.20 Å and 4 Ag at 2.52 to 2.93 Å. S4 has 6 Ag at 2.57 to 2.68 Å. The shortest Ag–Si distance is 3.71 Å.", "DFT ends in this structure both from the starting structure and from a learned potential's guess.", "Formation energy: −0.233 eV per atom, from fcc Ag (space group Fm-3m), Si (space group Fd-3m) and orthorhombic S₈ (space group Fddd).", "Magnetism: no moments survive from a start with parallel spins.", "Band gap (BLYP): 0.67 eV, direct, at Γ."]}, "run_times": {"this_calculation": ["The learned potential PET-MAD, first guess at the structure, which DFT may not use (60 atoms): 17 s on 4 vCPUs (Intel Xeon).", "BLYP single point, 5 runs (60 atoms): from 46 s (32 k-points) to 69 s (36 k-points) on 16 vCPUs, summing to 4.8 min.", "BLYP relaxation, 2 runs (60 atoms): 59 s (12 k-points, 9 steps) and 1.9 min (16 k-points, 8 steps) on 16 vCPUs (AMD EPYC).", "BLYP single point with band energies, 2 runs (60 atoms, 16 k-points): 40 s (bands at 4 k-points) and 2.2 min (bands at 42 k-points) on 16 vCPUs.", "Together these used 2.8 vCPU-hours."]}}